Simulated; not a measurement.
{"material": "amorphous Nb₀.₉Si₀.₁O₂.₄₅ on monolayer MoS₂", "family": "amorphous insulators on monolayer channels", "design": {"channel": "MoS2", "host": "Nb", "guest": "Si", "share": 0.1, "nitrogen": 0}, "what": "one cell of amorphous Nb₀.₉Si₀.₁O₂.₄₅", "formula": "Nb26O71Si3", "method": "Quenched from the melt with the learned potential PET-MAD, which also gave the vibrations, and relaxed with its cell in r²SCAN (our DFT code). The gap with vibrations is from one snapshot, so its difference from the gap at rest is noisy. A gap is at Γ. It passes over one filled level for every 20 anions, and up to as many empty ones that are spread over fewer than ten atoms. Our DFT code is version 0.2.0, and VASP is version 6.6.1, in our patched build r10. PET-MAD gives forces in two ways, as the gradient of its energy and by a quicker direct prediction, which needn't agree with it. This cell was quenched with the gradient, and the glasses in the method's own check against measurements with the direct forces. The optical permittivity is from r²SCAN in VASP.", "check_against_measurements": {"summary": "This method failed its check, against 20 barriers for holes by photoemission on MoS₂ and WS₂ of one or more layers. A change of insulator was 1.31 eV off (root mean square), where 0.5 was allowed and predicting no change gives 1.28. The values were 1.0 eV off, and the worst, one each of TiO₂ and ZnO, 2.5 eV. Three changes of channel on silica were 0.95 eV off, against 0.57. Six conduction edges by internal photoemission were from 0.4 eV too low to 1.4 eV too high. These figures are from before hydrogen was tethered to the anions in the melt. The channel's gap, which the barrier for electrons subtracts, is unchecked, as are the density, the permittivity and the bonds.", "properties": {}}, "caveats": ["By our own rule, a cell is partly crystallised if its cations' strongest Bragg peak is over half a perfect crystal's. Glassy ones have 0.15 to 0.4 of it, and some lie between.", "The hybrid's gaps of these glasses can miss those of real films by about 2 eV either way. Silica's is 9.9 eV against a measured 8.9 (Afanas'ev and Stesmans, 2000)."], "quench_ps": 13.8, "partly_crystallised": false, "density_g_cm3": 3.674, "optical_permittivity_zz": 3.94, "gap_ev": {"r2scan": 3.371, "hse06": 4.375, "dielectric_dependent_pbe0": 5.17, "dielectric_dependent_pbe0_with_vibrations": 5.094}, "cations": {"Nb": {"anions_around": 5.385, "median_bond_angstrom": 1.945}, "Si": {"anions_around": 4.0, "median_bond_angstrom": 1.613}}, "largest_force_left_ev_angstrom": 0.031, "structure_from_learned_potential": {"lattice_angstrom": [[11.969, 0.0, 0.0], [0.0, 11.969, 0.0], [0.0, 0.0, 11.969]], "sites_fractional": [["O", 0.7461, 0.9067, 0.2502], ["Nb", 0.1694, 0.8025, 0.8646], ["Nb", 0.5505, 0.6837, 0.8343], ["Nb", 0.8028, 0.3613, 0.0832], ["O", 0.8934, 0.5024, 0.0811], ["O", 0.4137, 0.5291, 0.2188], ["O", 0.7912, 0.7969, 0.4972], ["Nb", 0.8762, 0.9697, 0.307], ["Nb", 0.9339, 0.0017, 0.8135], ["O", 0.3674, 0.2343, 0.9149], ["O", 0.4363, 0.1863, 0.4451], ["O", 0.126, 0.6855, 0.9668], ["Nb", 0.3667, 0.9464, 0.6853], ["Nb", 0.4058, 0.2317, 0.0794], ["O", 0.8867, 0.2539, 0.5473], ["O", 0.7366, 0.1963, 0.707], ["O", 0.2074, 0.2286, 0.4718], ["O", 0.4547, 0.1138, 0.6664], ["Nb", 0.979, 0.5989, 0.7337], ["O", 0.2553, 0.4034, 0.3536], ["Nb", 0.5358, 0.5069, 0.0914], ["Nb", 0.7691, 0.8288, 0.6564], ["O", 0.8627, 0.0352, 0.4444], ["O", 0.6735, 0.1643, 0.4791], ["O", 0.9885, 0.8615, 0.3014], ["O", 0.9603, 0.2954, 0.0733], ["O", 0.8453, 0.4422, 0.6933], ["O", 0.2856, 0.8259, 0.7637], ["O", 0.0811, 0.9259, 0.8442], ["Nb", 0.7333, 0.1697, 0.8712], ["O", 0.4449, 0.927, 0.3493], ["O", 0.9079, 0.0845, 0.2086], ["Si", 0.6575, 0.647, 0.3128], ["O", 0.6559, 0.7562, 0.7278], ["O", 0.7819, 0.1895, 0.0318], ["O", 0.1963, 0.6134, 0.3216], ["O", 0.4876, 0.891, 0.6323], ["Nb", 0.5812, 0.9145, 0.2558], ["O", 0.0873, 0.7066, 0.7516], ["O", 0.4404, 0.6425, 0.7554], ["O", 0.4124, 0.0734, 0.06], ["O", 0.6629, 0.4307, 0.0457], ["Nb", 0.9328, 0.3983, 0.5618], ["O", 0.3809, 0.6848, 0.41], ["O", 0.0336, 0.6686, 0.1653], ["O", 0.606, 0.0684, 0.2913], ["Nb", 0.0908, 0.7265, 0.2966], ["O", 0.6048, 0.3582, 0.3878], ["O", 0.096, 0.141, 0.0753], ["Nb", 0.8603, 0.6584, 0.4609], ["O", 0.8799, 0.8495, 0.7616], ["O", 0.7795, 0.3368, 0.2215], ["O", 0.4956, 0.2396, 0.2131], ["O", 0.7265, 0.9746, 0.6223], ["O", 0.7938, 0.664, 0.3185], ["O", 0.0609, 0.3912, 0.4653], ["O", 0.3374, 0.288, 0.6841], ["O", 0.1211, 0.4457, 0.0686], ["O", 0.5174, 0.6115, 0.9834], ["Nb", 0.5608, 0.2072, 0.3592], ["O", 0.5456, 0.3435, 0.7736], ["O", 0.2799, 0.8609, 0.9846], ["O", 0.9281, 0.0592, 0.6746], ["O", 0.8531, 0.4966, 0.4723], ["O", 0.626, 0.578, 0.2044], ["Nb", 0.1081, 0.2886, 0.1303], ["Nb", 0.0296, 0.5672, 0.0358], ["Nb", 0.9377, 0.1114, 0.0478], ["O", 0.6353, 0.5794, 0.4293], ["O", 0.9315, 0.9702, 0.0012], ["Nb", 0.786, 0.12, 0.5739], ["O", 0.0891, 0.2807, 0.2836], ["O", 0.5104, 0.8244, 0.9059], ["Nb", 0.3266, 0.1861, 0.5716], ["O", 0.5225, 0.8974, 0.118], ["Nb", 0.457, 0.2191, 0.7911], ["O", 0.9645, 0.561, 0.8842], ["O", 0.0089, 0.6809, 0.4298], ["Nb", 0.6914, 0.4196, 0.7494], ["O", 0.0469, 0.4875, 0.6548], ["O", 0.6623, 0.5521, 0.8145], ["Nb", 0.3355, 0.8319, 0.4055], ["O", 0.3952, 0.0074, 0.8421], ["O", 0.2879, 0.8713, 0.541], ["O", 0.7723, 0.0201, 0.8498], ["O", 0.2684, 0.2672, 0.1346], ["O", 0.2564, 0.0614, 0.6239], ["O", 0.4495, 0.3839, 0.0468], ["Si", 0.1539, 0.3257, 0.3966], ["O", 0.633, 0.4374, 0.5948], ["O", 0.757, 0.3365, 0.8718], ["O", 0.8679, 0.6647, 0.6359], ["Nb", 0.3433, 0.5354, 0.3508], ["Si", 0.5806, 0.4618, 0.4737], ["Nb", 0.4167, 0.9315, 0.9776], ["O", 0.4446, 0.4781, 0.4622], ["O", 0.9385, 0.1496, 0.8837], ["O", 0.5807, 0.1565, 0.8869], ["O", 0.2116, 0.833, 0.306], ["O", 0.593, 0.7645, 0.3145]]}, "structure_after_r2scan": {"lattice_angstrom": [[12.171, -0.133, -0.154], [-0.133, 11.661, 0.057], [-0.154, 0.057, 11.583]], "sites_fractional": [["O", 0.7402, 0.9141, 0.2439], ["Nb", 0.186, 0.8068, 0.8741], ["Nb", 0.5555, 0.6869, 0.8317], ["Nb", 0.7897, 0.3447, 0.0725], ["O", 0.8835, 0.4819, 0.0658], ["O", 0.3907, 0.5075, 0.2015], ["O", 0.8106, 0.8103, 0.4824], ["Nb", 0.8655, 0.9529, 0.327], ["Nb", 0.9446, 0.9963, 0.8305], ["O", 0.3565, 0.2339, 0.9031], ["O", 0.4685, 0.2163, 0.4205], ["O", 0.1319, 0.6775, 0.9652], ["Nb", 0.3785, 0.9233, 0.6572], ["Nb", 0.3949, 0.2477, 0.0701], ["O", 0.9001, 0.247, 0.5755], ["O", 0.7307, 0.1901, 0.7215], ["O", 0.223, 0.2154, 0.4626], ["O", 0.4591, 0.0856, 0.6419], ["Nb", 0.9662, 0.652, 0.742], ["O", 0.2591, 0.4258, 0.3999], ["Nb", 0.5293, 0.5117, 0.0961], ["Nb", 0.7739, 0.83, 0.6482], ["O", 0.8625, 0.037, 0.4607], ["O", 0.6938, 0.1896, 0.4693], ["O", 0.975, 0.8477, 0.3125], ["O", 0.9436, 0.285, 0.1077], ["O", 0.8218, 0.4154, 0.7042], ["O", 0.2928, 0.8222, 0.7664], ["O", 0.0935, 0.9292, 0.8566], ["Nb", 0.7117, 0.1393, 0.8785], ["O", 0.4368, 0.9431, 0.3238], ["O", 0.9194, 0.0709, 0.2329], ["Si", 0.6495, 0.669, 0.3255], ["O", 0.667, 0.7483, 0.722], ["O", 0.7832, 0.1571, 0.0385], ["O", 0.1912, 0.6153, 0.3054], ["O", 0.4997, 0.8602, 0.6336], ["Nb", 0.5757, 0.9318, 0.25], ["O", 0.0947, 0.7302, 0.7413], ["O", 0.4478, 0.6336, 0.7528], ["O", 0.4068, 0.0864, 0.0624], ["O", 0.6665, 0.4456, 0.0792], ["Nb", 0.9366, 0.4013, 0.5858], ["O", 0.3766, 0.7139, 0.3472], ["O", 0.0108, 0.6684, 0.1627], ["O", 0.6122, 0.0848, 0.2836], ["Nb", 0.0822, 0.7223, 0.2995], ["O", 0.617, 0.3933, 0.3886], ["O", 0.0928, 0.142, 0.0942], ["Nb", 0.854, 0.6499, 0.4514], ["O", 0.8927, 0.8246, 0.7576], ["O", 0.7359, 0.2877, 0.2202], ["O", 0.5056, 0.2706, 0.1949], ["O", 0.7195, 0.9743, 0.6218], ["O", 0.7834, 0.6685, 0.3048], ["O", 0.0737, 0.377, 0.5103], ["O", 0.3562, 0.2628, 0.6566], ["O", 0.1002, 0.444, 0.0571], ["O", 0.5258, 0.6298, 0.9934], ["Nb", 0.6149, 0.2468, 0.3157], ["O", 0.5535, 0.3003, 0.7864], ["O", 0.2991, 0.8672, 0.991], ["O", 0.9227, 0.0459, 0.6859], ["O", 0.8599, 0.4829, 0.4724], ["O", 0.585, 0.5928, 0.2336], ["Nb", 0.1018, 0.2953, 0.1399], ["Nb", 0.0144, 0.5738, 0.032], ["Nb", 0.9363, 0.0978, 0.0701], ["O", 0.6581, 0.6061, 0.4559], ["O", 0.9316, 0.9537, 0.0161], ["Nb", 0.7877, 0.1265, 0.5758], ["O", 0.0972, 0.3096, 0.2986], ["O", 0.51, 0.8377, 0.8847], ["Nb", 0.3666, 0.1689, 0.519], ["O", 0.5344, 0.9096, 0.0996], ["Nb", 0.4387, 0.1914, 0.7787], ["O", 0.9312, 0.6133, 0.8924], ["O", 0.0054, 0.6605, 0.431], ["Nb", 0.6785, 0.4066, 0.7588], ["O", 0.0148, 0.5117, 0.6865], ["O", 0.6543, 0.5401, 0.8301], ["Nb", 0.3241, 0.8549, 0.3971], ["O", 0.3787, 0.0213, 0.8212], ["O", 0.3014, 0.8072, 0.5454], ["O", 0.7779, 0.002, 0.8579], ["O", 0.2625, 0.2863, 0.1312], ["O", 0.3215, 0.0077, 0.5056], ["O", 0.4538, 0.3939, 0.0144], ["Si", 0.1632, 0.3319, 0.4231], ["O", 0.6119, 0.4445, 0.6111], ["O", 0.7433, 0.319, 0.9109], ["O", 0.848, 0.6581, 0.6223], ["Nb", 0.3444, 0.5509, 0.3405], ["Si", 0.5838, 0.4873, 0.4821], ["Nb", 0.4291, 0.9488, 0.965], ["O", 0.4577, 0.521, 0.4544], ["O", 0.9602, 0.1395, 0.8989], ["O", 0.5657, 0.1009, 0.8948], ["O", 0.1902, 0.8449, 0.3116], ["O", 0.5957, 0.7912, 0.3391]]}, "run_times": ["r²SCAN and HSE06 on the channel in our DFT code, 2 runs (3 to 12 atoms): 8 to 30 s each on 16 vCPUs (AMD EPYC, Intel Xeon).", "melt and quench of the film with PET-MAD, 16 runs (119 atoms): 1,344 to 2,400 s each on 4 vCPUs (AMD EPYC).", "relaxation of the sheet on the film with PET-MAD and D3, 16 runs (155 atoms): 226 to 376 s each on 4 vCPUs (AMD EPYC, Intel Xeon).", "r²SCAN+rVV10 relaxation of the stack in our DFT code, 16 runs (155 atoms): 56 to 129 s each on 16 vCPUs (AMD EPYC, Intel Xeon).", "melt, quench and vibrations of the glass with PET-MAD, on its energy's gradient, 6 runs (100 atoms): 3,051 to 4,441 s each on 4 vCPUs (AMD EPYC).", "r²SCAN relaxation of the glass in our DFT code, 6 runs (100 atoms): 142 to 610 s each on 16 vCPUs (AMD EPYC, Intel Xeon).", "levels of the glass in our DFT code, once with HSE06 and twice with dielectric-dependent PBE0, 6 runs (100 atoms): 265 to 625 s each on 16 vCPUs (AMD EPYC, Intel Xeon)."]}